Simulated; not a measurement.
{"fragment": "Mo(CH2CHCH2)Cp(CO)2", "formula": "MoC10H10O2", "covered_by": "NH*, 18 in the cell, or 10.8 a nm²", "abbreviations": {"Cp": "cyclopentadienyl, C5H5"}, "face": "Mo(321)", "about": "Part of a network of reactions for the thermal atomic layer deposition of Mo on itself. The slab was cut from the crystal at rev-vdW-DF2's lattice (a = 3.149 Å), and is 8.2 Å thick, with its lowest 45% of atoms held. It has narrow (110) terraces, between close-packed steps. In rev-vdW-DF2's tests of this slab with Cl, CO and an adatom, a finer k-mesh than the energies' moved an energy of adsorption by up to 0.02 eV (0.9%), a wider cell (where the site was the same) by 0.010 eV (0.5%), and more held layers by 0.007 eV (0.4%), where the percentages are of those energies' mean size.", "method": "Plane-wave PAW DFT in our DFT code. rev-vdW-DF2 made the structures and vibrations, from starts that learned potentials proposed, and r²SCAN+rVV10, optB88-vdW and RPBE are single points on those structures. optB88-vdW is close kin to rev-vdW-DF2, so their agreement shows little. RPBE has no dispersion, so it binds large fragments too weakly, to the slab and to each other. A star marks what is adsorbed. Energies are electronic, with no zero-point energy unless they say so. PET-MAD ran with D3 dispersion. The slab is Mo99, with its lowest 45 atoms held, in a cell of 1.67 nm² by 30 Å, with a dipole correction. Its k-mesh is 2×2 shifted for structures and 2×2 shifted for energies, which are extrapolated from a Gaussian smearing of 0.2 eV. Each energy had a search for lower electronic states. rev-vdW-DF2's also tested for a magnet, and the other methods have spin only where it found one. In a bond or a structure the slab's atoms are marked (s) and the layer's (l), and z is from the slab's highest atom under the layer alone. Atoms count as bonded within 1.22 times the sum of their covalent radii plus 0.1 Å, and hollows of different stacking aren't told apart. Wavenumbers are with the slab held still, so by the reduced mass the stretch of a bond to one of its atoms is too low, by up to about half where that atom is much the lighter. The layer is held still too, so the stretch of a heavy atom's bond to one of its light atoms can be several times too low. The layer's copies are spectators, and whatever the equation names is added to them. Every structure has that same count, which stay whole on the slab but are arranged anew, and its energy is taken against the layer alone, as its own search arranged it, which needn't be the lowest way. What is added can squeeze the spectators into the rest of a small cell, which can cost more than on a wide face at this coverage. Only a metal atom that is added, bare or in a complex, may bond to spectators, and not if one of its ligands is their like. Any other bond to one counts as another species, and so as another step. Whether such a layer would form, or last at a process's temperature, isn't tested here.", "the_layer_alone_in_rev-vdW-DF2": {"copies_by_their_bonds": {"N to 3 Mo": 18}}, "known_errors": ["Against 9 binding energies of H, O and small molecules on Ru, Rh and Ir, derived from measurements, the mean absolute error was 0.33 eV (29% of the mean size) in rev-vdW-DF2, 0.49 (43%) in r²SCAN+rVV10, 0.33 (29%) in optB88-vdW and 0.29 (25%) in RPBE. In rev-vdW-DF2, all of them were too strong. RPBE's error is mostly that of NH₃ and two alkanes, which it binds too weakly or not at all. In rev-vdW-DF2, 7 differences between them of over 0.2 eV (0.61 on average) were 25% off, and 100% had the right sign. So rev-vdW-DF2 missed our pass mark (0.2 eV and 25%, with differences under 50% off and 85% right in sign). Trends between faces are barely tested. No measured case had a halogen, a precursor or a large ligand, or was on Mo or a compound.", "In all 26 whole reactions that were checked against tabulated enthalpies (of metal halides, carbonyls and RuO₄), all four methods put the way from the gaseous precursor to the film too far uphill, by a mean 1.6 to 1.9 eV a molecule (47% to 57% of the mean size). Their spread doesn't show this error, and how it's shared among the steps is unknown.", "That check is of clean faces. Among spectators only two values were checked, water's binding among O on Ru and CO's barrier to burning among O on Rh (with 0.44 of a layer, against the measured 0.5), and the mean absolute error was 0.18 eV (20% of the mean size) in rev-vdW-DF2, 0.33 (37%) in r²SCAN+rVV10, 0.18 (21%) in optB88-vdW and 0.27 (30%) in RPBE. These are too few for a pass.", "A lower arrangement may exist. A fragment that is no step's reactant has seldom had such a start.", "Of 161 random states and tops on covered faces, a search twice as long from another seed found one lower by over 0.1 eV for 29 (18%), by 1.12 eV at most, and only a higher one for 25. It found one for 1 of the 2 that had none.", "In 14 random cases with no spin in the narrower cells, VASP's r²SCAN+rVV10 gave the saddles' heights over their two ends within 0.008 eV of this program's on average (1.0% of their mean size), and 0.04 eV at worst."], "search": "The learned potential PET-MAD relaxed 56 starts, and then 48 changes to the lowest. The starts brought the free molecule down onto the layer or into a hole in it, or took its poses from the clean face, so a lower form may lie behind a barrier. One more had DFT's state on the clean face, held while the spectators settled. Some were set aside, as two spectators came within bonding distance (11 starts); one of the slab's atoms left its site (2 starts); it broke up (1 start). Another learned potential relaxed the lowest again. DFT relaxed 6 of the proposed structures.", "reaction": "Mo(CH2CHCH2)Cp(CO)2(g) → Mo(CH2CHCH2)Cp(CO)2*", "its_energy_eV": {"covered": {"rev-vdW-DF2": -0.68, "r²SCAN+rVV10": -0.82, "optB88-vdW": -0.86, "RPBE": 0.24, "range": "1.10 eV, 169% of their mean size (0.18 eV without RPBE)", "signs": "differ, but only by RPBE's"}, "clean": {"rev-vdW-DF2": -5.69, "r²SCAN+rVV10": -6.36, "optB88-vdW": -5.18, "RPBE": -2.35}}, "rise_from_the_clean_face_eV": {"rev-vdW-DF2": 5.01, "r²SCAN+rVV10": 5.53, "optB88-vdW": 4.32, "RPBE": 2.6, "range": "2.93 eV, 67% of their mean size (1.21 eV without RPBE)", "signs": "agree"}, "in_rev-vdW-DF2": {"bonded": "it lies clear of the slab", "bonded_on_the_clean_face": "Mo to 6 Mo; C to 3 Mo (×3); H to 1 Mo (×3); C to 1 Mo (×6); C to 2 Mo; O to 1 Mo (×2)", "bonds_to_the_slab_Å": "none, and the nearest contact is 2.93 Å", "own_bonds_Å": {"Mo1–C2": 2.34, "Mo1–C5": 2.23, "C2–C5": 1.42, "Mo1–C7": 2.35, "C5–C7": 1.42, "Mo1–C10": 2.35, "Mo1–C12": 2.4, "C10–C12": 1.42, "Mo1–C14": 2.4, "C12–C14": 1.42, "Mo1–C16": 2.35, "C14–C16": 1.42, "Mo1–C18": 2.32, "C10–C18": 1.43, "C16–C18": 1.43, "Mo1–C20": 1.95, "C20–O21": 1.17, "Mo1–C22": 1.94, "C22–O23": 1.17}, "bader_charge_e": -0.07, "bader_charges_e": {"Mo1": 1.34, "C2": -0.15, "C5": -0.13, "C7": -0.16, "C10": -0.14, "C12": -0.14, "C14": -0.13, "C16": -0.12, "C18": -0.14, "C20": 0.78, "O21": -1.14, "C22": 0.75, "O23": -1.16}, "work_function_eV": {"the_layer_alone": 2.89, "with_it": 3.09}, "wavenumbers_cm-1": "19 24 32 38 41 49 64 85 94 100 112 141 151 313 332 334 356 378 389 463 486 510 529 539 584 597 602 612 775 787 792 807 815 816 826 885 897 902 906 922 933 998 999 1004 1042 1050 1108 1185 1211 1244 1348 1351 1376 1412 1415 1450 1473 1868 1942 3023 3039 3054 3072 3087 3114 3121 3130 3142 3153", "to_the_nearest_spectators_Å": ["H8–H(l) 2.02", "H8–H(l) 2.10", "O23–H(l) 2.33"], "structure_Å": "Mo1 0.00 0.00 4.90; C2 -2.10 -0.34 5.88; H3 -2.54 0.61 6.19; H4 -2.14 -1.14 6.62; C5 -2.08 -0.67 4.50; H6 -2.08 -1.72 4.18; C7 -1.89 0.36 3.55; H8 -1.78 0.08 2.50; H9 -2.31 1.35 3.74; C10 1.85 -0.82 3.70; H11 2.22 -0.31 2.81; C12 0.91 -1.89 3.72; H13 0.41 -2.29 2.83; C14 0.71 -2.29 5.07; H15 0.04 -3.08 5.41; C16 1.53 -1.47 5.90; H17 1.62 -1.55 6.98; C18 2.24 -0.56 5.05; H19 2.97 0.17 5.38; C20 -0.08 1.12 6.49; O21 -0.09 1.78 7.45; C22 0.18 1.75 4.07; O23 0.31 2.79 3.56; H(l) -0.34 0.31 1.09; H(l) -2.81 -1.10 1.10; H(l) 0.95 3.82 1.57"}, "notes": ["Mo(CH2CHCH2)Cp(CO)2* is bound differently on the clean face (Mo to 6 Mo; C to 3 Mo (×3); H to 1 Mo (×3); C to 1 Mo (×6); C to 2 Mo; O to 1 Mo (×2)), so the two faces' values are of unlike states."], "doubts": ["Some of these results are doubtful; see the notes after them."], "notes_on_the_results": {"doubts": ["In rev-vdW-DF2 1 of 6 starts of Mo(CH2CHCH2)Cp(CO)2* didn't stay as they were. The lowest of those became Mo(CH2CHCH2)(CO)2* + (Cp)*, 6.07 eV above the given state, which may be short-lived.", "On PET-MAD 6 of 56 starts of Mo(CH2CHCH2)Cp(CO)2* broke up, so it may split where it reaches the slab, as most of those starts put it in a ready hole in the layer. Its state is only the lowest that stayed whole.", "Mo(CH2CHCH2)Cp(CO)2* on the clean face has a ring that lies on the slab, and holds its Mo by only one carbon, so it's well on the way to splitting.", "In rev-vdW-DF2 1 of 5 starts of Mo(CH2CHCH2)Cp(CO)2* on the clean face didn't stay as they were. The lowest of those became MoCp(CO)2* + CH2CHCH2*, 0.60 eV above the given state, which may be short-lived."]}, "run_times": ["a search for a fragment's layers with the learned potential PET-MAD (171 atoms): 4,834 s on 16 vCPUs (Intel Xeon).", "anneals by molecular dynamics, and relaxations with a learned potential, and not DFT (135 atoms): 93 s on one shared H100.", "relaxations with a learned potential, and not DFT, 2 runs (135 to 158 atoms): 2 to 4 s each on one shared H100.", "rev-vdW-DF2 relaxation of a slab in our DFT code, 10 runs (135 to 158 atoms): 174 to 3,255 s each on 16 vCPUs (AMD EPYC, Intel Xeon).", "rev-vdW-DF2 single point on a slab in our DFT code, with a search for lower electronic states, 4 runs (135 to 158 atoms): 61 to 1,595 s each on 16 vCPUs (AMD EPYC, Intel Xeon).", "a search for a fragment's poses with the learned potential PET-MAD (122 atoms): 4,320 s on 16 vCPUs (Intel Xeon).", "a search for a fragment's poses among spectators with the learned potential PET-MAD (158 atoms): 2,374 s on 16 vCPUs (Intel Xeon).", "a search for spectators' places around a held fragment with the learned potential PET-MAD (158 atoms): 337 s on 16 vCPUs (AMD EPYC).", "r²SCAN+rVV10 single point on a slab in our DFT code, with a search for lower electronic states, 2 runs (135 to 158 atoms): 407 to 2,071 s each on 16 vCPUs (Intel Xeon).", "optB88-vdW single point on a slab in our DFT code, with a search for lower electronic states, 2 runs (135 to 158 atoms): 78 to 320 s each on 16 vCPUs (AMD EPYC, Intel Xeon).", "RPBE single point on a slab in our DFT code, with a search for lower electronic states, 2 runs (135 to 158 atoms): 78 to 88 s each on 16 vCPUs (AMD EPYC, Intel Xeon).", "rev-vdW-DF2 force constants of an adsorbate by finite differences in our DFT code, 4 runs (158 atoms): 1,761 to 6,775 s each on 16 vCPUs (AMD EPYC, Intel Xeon)."]}